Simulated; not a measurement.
{"formula": "Rb2Zn3O4", "space_group": "C2/c", "property": "large polarons", "method": {"name": "r²SCAN, by Fröhlich's model and Feynman's solution of it, from the band masses, the Born charges and the vibrations at Γ", "program": "dft", "known_error": "In our tests on six simple semiconductors and halides, the electrons' coupling lay within 20% of the value that follows from measurements in five (listed by Devreese, arXiv:cond-mat/0004497) and was half of it in CuCl (whose measured phonon we took from memory), and holes, edges of d or f bands and compounds of Pb, Bi or Po weren't tested."}, "notes": ["Masses are in electron masses, at the polar phonons' energy from each band edge, and α is the Fröhlich coupling. The model leaves out short-range forces, which can trap a carrier whatever its α.", "The remaining notes are on the crystal's structure and ground state.", "The gap of an oxide of Zn, Cd, In or tetravalent Sn in r²SCAN is often half the real one."], "structure": {"cell": {"a": 15.214, "b": 6.491, "c": 5.735, "beta": 101.25}, "sites": [["Rb", "8f", 0.1156, 0.1334, 0.5005], ["Zn", "4e", 0, 0.5162, 0.25], ["Zn", "8f", 0.1948, 0.3855, 0.0888], ["O", "8f", 0.0644, 0.3427, 0.0406], ["O", "8f", 0.2409, 0.3799, 0.7894]], "relaxed_in": "r²SCAN", "starting_structure": "a calculated one from the Materials Project"}, "values": {"electron_frohlich_coupling": 1.68, "electron_polaron_binding_meV": 82, "electron_polaron_mass_m_e": 0.42, "hole_frohlich_coupling": 4.09, "hole_polaron_binding_meV": 204, "hole_polaron_mass_m_e": 5.6, "mean_longitudinal_polar_phonon_meV": 48}, "ground_state": {"method": "r²SCAN", "program": "dft", "energy_above_hull_meV_per_atom": 0, "magnetic_order": "none"}, "notes_on_the_results": {"notes": ["ε∞ is 3.59 and ε₀ is 9.54, and 1/ε∞ − 1/ε₀, as a mean over directions, is 0.173. The longitudinal polar modes that screen most lie between 16 and 70 meV. One mean stands for them only roughly.", "Electrons, at Γ: the conductivity mass is 0.31, and α uses ⟨√m⟩² = 0.30. Summed over the polar modes, α is 1.68, and with a mean phonon of 48 meV the length √(ħ/2mω) is 16.3 Å. The polaron is bound by 81.6 meV, and its mass is 0.42.", "Holes, at Γ: the conductivity mass is 1.9, and α uses ⟨√m⟩² = 1.8. Summed over the polar modes, α is 4.09, and with a mean phonon of 47 meV the length √(ħ/2mω) is 6.8 Å. The polaron is bound by 204 meV, and its mass is 5.6. With the band's anisotropy, the coupling adds to the polaron's mass, to first order, as α = 4.58 would in a round band. By direction and band, the masses run from about 0.57 to 3.6 or more, so one mass stands for them only roughly.", "Each band within 0.12 eV of an edge is calculated out to 0.4 Å⁻¹ from it, and interpolated smoothly between the calculated directions. The conductivity mass is from the carriers' mean squared speed in those bands, by Boltzmann's weights. Their kT is set to two fifths of the phonons' energy, so that a parabolic band's current would be carried at that energy.", "For the coupling and the range of masses, a band is taken as a parabola in each direction, which understates α and the polaron's mass where it flattens further out. Where it doesn't reach the phonons' energy, the parabola is fitted where it comes nearest to that, and is rough. In the coupling, a split-off band counts by its Boltzmann factor at 300 K, or is left out if it's over 0.04 eV away and flat in some direction. A polaron's mass is the conductivity mass times the factor that Feynman's whole solution gives for the ellipsoid that best fits its band."]}, "run_times": {"this_property": ["r²SCAN DFPT Γ-point phonons, permittivity and Born charges with their ground state (18 atoms, 60 k-points, further k-points of its own for the field's response): 1.8 min on 16 vCPUs (AMD EPYC).", "r²SCAN single point with band energies (18 atoms, 48 k-points, bands at 105 k-points): 25 s on 16 vCPUs (Intel Xeon).", "r²SCAN single point with band energies, 3 runs (18 atoms, 48 k-points): from 14 s (bands at 5 k-points) to 17 s (bands at 10 k-points) on 4 vCPUs (Intel Xeon), summing to 47 s.", "Together these used 38 vCPU-minutes."]}}